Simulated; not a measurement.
{"formula": "BaSr2PbS4", "space_group": "Imma", "property": "orbital make-up of the electronic states", "method": {"name": "r²SCAN+rVV10, with Löwdin's projections of the states", "program": "our DFT code", "known_error": "In our tests on 61 crystals, our DFT code and VASP agreed within 0.05 eV on a centre and 1 point on a share nine times in ten, but another choice of orbitals often changes a share by 10 to 60% of itself, and typically moves a centre by 0.1 eV, or by 0.3 for an early metal's d and 0.7 for a metal's p."}, "notes": ["Our DFT code projects the states on free atoms' orbitals, made orthogonal by Löwdin's method, and our own script averages over energy, so counts and shares are approximate.", "A shell's centre is the mean energy of the middle 80% of its filled states, over all its element's atoms, and its marks are the means around their 10% and 90% points. Its count includes its share of the bonds, so a formally empty shell has one too.", "Energies are from the valence-band top, and states are counted down to −17 eV. A shell may have gaps between its marks, so its centre is a mean and needn't be a level. Weight in a distant band can pull a mark far out, and the centre too.", "The shares of the highest filled and the lowest empty state are means over any states that are degenerate with them. Those within 0.3 eV can differ, since a flatter band nearby can outweigh that state.", "The rest of the states lies in shells that aren't named, such as most elements' outer s, or in no orbital, as between the atoms. Most metals' empty p shells aren't projected on, so their neighbours' counts and shares take in part of that weight.", "The empty d shells of Ba and Sr are projected on for the shares, and not for the counts.", "The d shells of Ba and Sr are wide enough to take in part of the neighbours' states, so their weight in the filled states can be too high.", "These states are calculated without spin–orbit coupling, which would split Ba 5p and Pb 6p.", "The remaining notes are on the crystal's structure and ground state.", "The gap in r²SCAN+rVV10 is typically 20 to 30% too narrow, by our tests.", "With spin–orbit coupling a gap in r²SCAN+rVV10 is usually too narrow, so it needn't be nearer the real one than the gap without."], "values": {"filled_shells": {"Ba 5p": {"electrons_per_atom": 6.0, "centre_eV": -11.62, "lower_mark_eV": -12.3, "upper_mark_eV": -10.3}, "Pb 6s": {"electrons_per_atom": 2.0, "centre_eV": -6.55, "lower_mark_eV": -8.3, "upper_mark_eV": -1.2}, "Pb 6p": {"electrons_per_atom": 1.6, "centre_eV": null, "lower_mark_eV": null, "upper_mark_eV": -1.6}, "S 3p": {"electrons_per_atom": 5.3, "centre_eV": -1.3, "lower_mark_eV": -2.5, "upper_mark_eV": -0.5}}, "shares_within_0.3_eV_of_the_valence_band_top_percent": {"S 3p": 71, "Pb 6s": 15, "Sr 4d": 8, "Ba 5d": 3, "the rest": 2}, "shares_within_0.3_eV_of_the_conduction_band_bottom_percent": {"Sr 4d": 37, "Ba 5d": 31, "Pb 6p": 14, "S 3p": 5, "the rest": 12}, "shares_of_the_highest_filled_state_percent": {"S 3p": 74, "Pb 6s": 17, "Ba 5d": 4, "Sr 4d": 3, "the rest": 2}, "shares_of_the_lowest_empty_state_percent": {"Sr 4d": 50, "Ba 5d": 44, "S 3p": 2, "the rest": 4}}, "structure": {"cell": {"a": 8.622, "b": 8.634, "c": 12.19}, "sites": [["Ba", "4c", 0.25, 0.25, 0.25], ["Sr", "4a", 0, 0, 0], ["Sr", "4d", 0.25, 0.25, 0.75], ["Pb", "4b", 0, 0, 0.5], ["S", "8h", 0, 0.0101, 0.7509], ["S", "8i", 0.2483, 0.25, 0.9951]], "relaxed_in": "r²SCAN+rVV10", "starting_structure": "a calculated one from the Alexandria database"}, "ground_state": {"method": "r²SCAN+rVV10", "program": "our DFT code", "energy_above_hull_meV_per_atom": 24, "magnetic_order": "none"}, "notes_on_the_results": {"notes": ["Part of Pb 6p lies far down, among the s bands, which pull its lower mark down to −11.2 eV, and can pull its centre too, which comes out at −3.08 eV, so neither is given as a value.", "The highest energy at which Ba 5p holds most of the states is −11.46 eV, with no empty range between that and the next filled states."]}, "run_times": {"this_property": ["Our DFT code, r²SCAN+rVV10 single point with density of states, 2 runs (16 atoms, 4×4×4 k-mesh, 8×8×8 k-mesh for the density of states): 52 s to 1.9 min each on 16 vCPUs (Intel Xeon).", "Of these, the runs added for the analysis of the shells (methods run: r²SCAN+rVV10) used 31 vCPU-minutes.", "Of these, the runs added for the analysis of the band edges (methods run: r²SCAN+rVV10) used 14 vCPU-minutes.", "A calculation may also rest on runs that weren't added for it."]}}